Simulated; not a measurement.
{"formula": "AgPdTe4", "space_group": "P2/m", "property": "relaxed structure and formation energy", "method": {"name": "r²SCAN+rVV10", "program": "dft"}, "notes": ["DFT took every step of the relaxation. No distortion of lower symmetry was looked for, except any that an order of spins or orbitals brings, so the crystal may be unstable against one.", "The values with spin–orbit coupling rest on a further run, with no atom moved. All the others leave it out.", "The hull is built from a list of measured and predicted phases of these elements, in the same method. Most of those were relaxed by a learned potential and then loosely by DFT, which in a few left the potential's cell as it was.", "In our tests the cohesive energies of 22 transition metals missed by 0.4 eV per atom on average, and a compound carries its elements' errors in proportion.", "The states at the Fermi level are averaged over about 0.1 eV.", "A label such as Te1 counts that element's sites, in the structure's order.", "The formation energy is relative to fcc Ag, fcc Pd (ferromagnetic in r²SCAN+rVV10, unlike the real metal; the moments lower that metal by about 10 meV per Pd atom) and trigonal Te.", "Our list of phases has no other structure of this formula, so none was compared."], "structure": {"cell": {"a": 5.097, "b": 4.085, "c": 7.369, "beta": 90.85}, "sites": [["Ag", "1a", 0, 0, 0], ["Pd", "1f", 0, 0.5, 0.5], ["Te", "2m", 0.2733, 0, 0.675], ["Te", "2n", 0.2882, 0.5, 0.2058]], "relaxed_in": "r²SCAN+rVV10", "before_relaxation": {"source": "a calculated one from the Open Quantum Materials Database", "space_group": "P2/m", "cell": {"a": 5.098, "b": 4.133, "c": 7.497, "beta": 90.98}, "sites": [["Ag", "1a", 0, 0, 0], ["Pd", "1f", 0, 0.5, 0.5], ["Te", "2m", 0.271, 0, 0.6772], ["Te", "2n", 0.2888, 0.5, 0.2103]]}}, "values": {"formation_energy_eV_per_atom": -0.168, "energy_above_hull_meV_per_atom": 27, "cohesive_energy_eV_per_atom": 3.11, "band_gap_eV": 0.0, "states_at_fermi_level_per_eV_per_atom": 0.47, "unenhanced_sommerfeld_coefficient_mJ_per_K2_per_mol_of_atoms": 1.1, "density_g_per_cm3": 7.84, "volume_Å3_per_atom": 25.57, "magnetic_order": "none", "formation_energy_with_spin_orbit_eV_per_atom": -0.165, "band_gap_with_spin_orbit_eV": 0.0, "states_at_fermi_level_with_spin_orbit_per_eV_per_atom": 0.48, "dimensions_of_bonding": 3, "is_polar": false, "nearest_neighbours_Å": {"Pd–Te": 2.64, "Ag–Te": 2.79}, "neighbours": {"Ag": "6 Te (2 at 2.79 and 4 at 2.93 Å) [AgTe₆ octahedron, angles 79 to 101°]", "Pd": "6 Te (2 at 2.64 and 4 at 2.78 Å) [PdTe₆ octahedron, angles 84 to 96°]", "Te1": "2 Pd at 2.78 Å, 1 Ag at 2.79 Å and 2 Te at 3.14 Å", "Te2": "1 Pd at 2.64 Å, 2 Ag at 2.93 Å and 2 Te at 3.14 Å"}, "lowest_mixture_of_other_formulas": [{"formula": "PdTe2", "space_group": "P-3m1", "share_of_atoms": 0.5, "formation_energy_eV_per_atom": -0.349, "structure_is_from": "the Materials Project"}, {"formula": "Ag2Te", "space_group": "P2_1/c", "share_of_atoms": 0.25, "formation_energy_eV_per_atom": -0.081, "structure_is_from": "the Materials Project"}, {"formula": "Te", "share_of_atoms": 0.25}], "energy_above_that_mixture_meV_per_atom": 27}, "notes_on_the_results": {"notes": ["Through its 6 Te, Ag shares edges with 2 Ag and 4 Pd. Through its 6 Te, Pd shares edges with 4 Ag and 2 Pd.", "No lower state came from starting with parallel spins."], "on_the_method": {"known_error": "On compounds with a large volume per atom in our tests, it missed measured formation enthalpies by 0.06 eV per atom and volumes by 1.7% on average. Its competing phases and elements may have used any of our builds. Put on one zero, their energies agreed within 0.13 meV per atom in nine of ten, but about one magnetic run in fifty ended in another state."}}, "run_times": {"relaxation_and_ground_state": ["The learned potential PET-MAD, first guess at the structure, which DFT may not use (6 atoms): 10 s on 4 vCPUs (AMD EPYC).", "r²SCAN+rVV10 single point, 8 runs (6 atoms): from 9 s to 23 s (both of those: 210 k-points, spin-polarised, light settings) on 4 vCPUs (AMD EPYC), summing to 1.8 min.", "r²SCAN+rVV10 single point, 2 runs (6 atoms, 560 k-points): 9 to 10 s each on 16 vCPUs (AMD EPYC).", "r²SCAN+rVV10 relaxation, 4 runs (6 atoms): from 14 s (560 k-points, 5 steps) to 23 s (560 k-points, 7 steps) on 16 vCPUs (AMD EPYC), summing to 71 s.", "r²SCAN+rVV10 relaxation (6 atoms, 96 k-points, 6 steps): 16 s on 4 vCPUs (AMD EPYC).", "r²SCAN+rVV10 single point with band energies (6 atoms, 280 k-points, bands at 420 k-points): 11 s on 16 vCPUs (AMD EPYC).", "r²SCAN+rVV10 single point with density of states (6 atoms, 120 k-points, 960-point k-mesh for the density of states): 12 s on 16 vCPUs (AMD EPYC).", "r²SCAN+rVV10+SOC single point with density of states (6 atoms, 120 k-points, 960-point k-mesh for the density of states): 23 s on 16 vCPUs (AMD EPYC).", "Together these used 45 vCPU-minutes."]}}